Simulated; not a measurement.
{"material": "amorphous SiO₂/largely crystalline HfO₂ with an oxide layer of Nd, at 3.6×10¹⁴ cations/cm²", "family": "thinner and thicker dipole layers between amorphous silica and largely crystalline hafnia", "design": {"dopant": "Nd", "codopant": null, "share": 50, "cations": 4}, "added_cations_1e14_per_cm2": {"Nd": 3.63}, "method": "Learned potentials made this structure. NEP89 quenched the two films, and PET-MAD relaxed them, and then, with every mass set to 25 u, melted the middle of the stack at 5000 K, held it at 3200 K for 4.5 ps, cooled it to 1400 K in 9 ps and then to 100 K, and relaxed it. r²SCAN in our DFT code at 500 eV (PAW, Γ point, dipole correction) then relaxed it for up to 12 steps, towards 0.12 eV/Å. Atoms tagged 0 stayed where the potentials put them, and those tagged 2 moved as one body. The undoped stacks' and crystalline oxides' values were calculated beforehand in our DFT code, with the same PAW files. A threshold shift is the vacuum step of a blank, which is the same stack with a layer of HfO₂, less this stack's. The learned potential is poor for open 4f shells, so it melted La in place of Nd, and only the DFT relaxation tells the two apart. There Nd is trivalent, with its 4f electrons held in the core, so their levels are left out of the gap. The blank's layer has as many cations as this one. What HSE06 adds to the blank is taken from a blank with eight. No cell was tested for whether bonds still join the silica to the hafnia.", "check_against_measurements": "At this dose the method failed its check. With La, Al and Y, mean shifts from the blank were 0.165 V off, where predicting no shift gives 0.166, though the three came out in the measured order. From the stack with no layer, which wasn't the check's zero, they were 0.05 V off. The measured values were interpolated or scaled from other doses, and the other elements and quantities are unchecked at this one. No measured shift was compared for Nd.", "limits": "There is no silicon channel, gate metal or fixed charge, and the layer was put at the interface by hand. The potentials have no explicit long-range electrostatics. PET-MAD's energies favour large dipoles more than r²SCAN's do, so it probably exaggerates differences between layers. The slab's free faces can set its gap. The melt's height is fixed by an assumed volume for each oxide, which the added thickness mostly repeats.", "note": "This is one small glass. Its step scatters from glass to glass by 0.6 to 1.2 V, depending on the layer, so only the mean of many is a prediction. A state's shares are as our DFT code divides it among the atoms, and another division would give other shares.", "caution": "Some of these results are doubtful; see the notes after them.", "zero_of_the_shifts": "The blank only adds HfO₂ to HfO₂, which should shift nothing, yet its vacuum step lies 0.21 ± 0.05 V from that of the stack with no layer, for an unknown cause. So the zero of these shifts is unsure by about that much, and those from the blank were mostly more negative than the measured ones.", "threshold_shift_of_all_cells_V": {"mean": -0.3, "standard_error": 0.073, "cells": 127, "mean_from_the_stack_with_no_layer": -0.086}, "r2SCAN": {"vacuum_step_hafnia_less_silica_eV": -2.269, "slab_gap_eV": 3.576, "highest_filled_state_shares": {"Si": 0.03, "O": 0.94, "Hf": 0.01, "Nd": 0.02}, "lowest_empty_state_shares": {"Si": 0.0, "O": 0.4, "Hf": 0.6, "Nd": 0.0}, "threshold_shift_V": 1.108, "largest_force_left_eV_per_angstrom": 0.118, "dopants": {"Nd": {"effective_coordination_number": 5.17, "oxygen_bond_angstrom": 2.353, "share_of_its_oxygens_on_Si": 0.39, "share_of_its_oxygens_on_Hf": 0.67}}, "Si_O_Si_bridges": 43, "oxygens_on_one_Si": 10, "O_O_bonds": 0}, "structure_from_the_learned_potentials": {"cell_angstrom": [10.5, 10.5, 28.0], "elements": "Si Si O O Si O O Si O Si Si Si O O O O Si Si O O O O Si O O O O O Si O Si O O O O O Si O Si O Si O O O O O O O O O Si O Si Si Si Si O Si O O O O O Si Si O O O O O O Si O Hf O Hf O O O O O O O O O Hf O Hf Hf O O O O O O Hf Hf O Hf Hf O O O O O O Hf Hf O Hf Hf Hf O O Hf O Hf O O Hf O Hf O O Hf Hf O Hf O O O O O O Hf O O O O Hf O Hf O O O O O O Nd Nd Nd O Nd O", "tags": "0110000100011010001011010101101001010110101110000001011100011110110101012221211111212112122112121111211222211121222122222222121122211122112211111111111111", "positions_angstrom": [[4.136, 7.156, 6.319], [7.035, 8.738, 12.449], [5.811, 1.594, 12.197], [8.192, 3.64, 8.637], [0.783, 10.255, 5.971], [3.46, 0.611, 9.003], [5.888, 6.121, 8.537], [3.607, 6.68, 11.521], [10.328, 5.417, 7.916], [1.398, 2.364, 6.464], [1.23, 7.497, 5.89], [8.584, 5.077, 15.768], [7.37, 7.699, 11.161], [1.045, 3.868, 6.04], [2.9, 2.778, 10.306], [9.166, 0.664, 8.836], [3.33, 0.616, 7.395], [4.938, 7.411, 8.934], [4.213, 6.452, 12.958], [4.761, 0.127, 6.856], [4.348, 0.684, 14.17], [7.274, 8.602, 16.946], [5.347, 4.935, 7.515], [3.419, 0.555, 11.674], [4.253, 4.158, 8.424], [6.977, 7.821, 13.82], [7.31, 9.97, 7.072], [0.941, 6.245, 10.065], [8.749, 6.999, 10.675], [4.71, 5.647, 6.2], [8.731, 3.78, 10.141], [0.608, 2.029, 7.845], [0.932, 1.259, 5.335], [1.122, 0.84, 10.168], [3.703, 7.352, 7.878], [3.357, 5.25, 10.762], [5.804, 9.42, 7.14], [5.418, 3.589, 10.578], [0.467, 5.705, 14.544], [8.168, 1.87, 6.69], [10.472, 1.596, 9.277], [9.794, 10.191, 6.567], [7.852, 2.882, 11.144], [5.591, 9.519, 12.317], [9.904, 7.404, 11.8], [0.265, 6.257, 5.446], [1.03, 7.616, 7.519], [5.348, 8.243, 6.072], [2.071, 10.156, 6.989], [5.714, 8.797, 8.644], [7.937, 3.423, 7.064], [10.141, 2.959, 10.11], [8.584, 0.428, 7.314], [2.724, 1.166, 10.33], [3.966, 3.958, 10.012], [0.854, 6.678, 11.658], [6.418, 3.913, 6.887], [10.377, 4.962, 6.353], [2.784, 7.264, 5.462], [4.504, 7.503, 10.464], [8.324, 9.653, 12.702], [8.701, 5.347, 10.624], [8.411, 3.662, 15.065], [0.256, 6.779, 8.684], [4.794, 0.412, 12.61], [7.174, 5.576, 16.485], [2.973, 2.084, 6.766], [9.373, 7.501, 9.234], [0.846, 8.879, 5.12], [0.868, 5.646, 12.953], [8.918, 4.305, 6.109], [6.369, 3.036, 11.759], [3.577, 0.269, 22.816], [10.197, 7.267, 21.353], [6.063, 2.018, 21.053], [8.564, 5.465, 18.859], [6.06, 5.517, 21.06], [4.425, 2.044, 17.088], [2.068, 0.335, 18.923], [2.162, 3.71, 18.971], [4.71, 7.277, 19.281], [1.806, 2.064, 16.997], [0.811, 9.015, 21.06], [0.85, 7.063, 15.368], [0.809, 5.518, 21.066], [0.852, 7.432, 17.424], [6.426, 4.075, 12.944], [2.284, 2.018, 22.445], [3.269, 1.954, 18.769], [8.825, 3.766, 22.821], [8.786, 2.023, 20.857], [9.966, 7.177, 19.067], [9.962, 3.857, 19.22], [3.539, 2.024, 20.861], [7.393, 0.194, 18.664], [10.196, 3.767, 21.35], [0.734, 3.795, 17.504], [4.705, 5.596, 17.322], [8.737, 1.758, 15.528], [8.329, 1.966, 18.782], [6.061, 9.016, 21.057], [1.741, 5.552, 17.409], [7.163, 2.17, 16.949], [3.537, 9.015, 20.864], [3.575, 3.767, 22.819], [8.783, 5.516, 20.864], [2.283, 5.516, 22.449], [0.598, 0.267, 17.404], [4.912, 3.846, 15.4], [3.321, 9.125, 18.739], [2.282, 9.016, 22.448], [8.486, 8.974, 18.66], [8.825, 0.27, 22.811], [8.824, 7.267, 22.823], [7.532, 9.016, 22.445], [7.337, 3.871, 18.764], [10.2, 0.268, 21.344], [6.384, 3.766, 22.87], [3.534, 5.516, 20.863], [7.534, 2.018, 22.441], [3.574, 7.266, 22.818], [4.949, 0.268, 21.346], [6.386, 0.269, 22.871], [1.134, 3.766, 22.877], [3.258, 5.541, 18.792], [7.532, 5.516, 22.448], [9.595, 5.203, 17.067], [5.708, 3.69, 17.287], [1.136, 0.268, 22.871], [1.134, 7.269, 22.88], [6.384, 7.268, 22.873], [9.724, 2.143, 17.309], [4.598, 0.269, 19.183], [9.882, 0.268, 19.121], [4.946, 3.767, 21.345], [8.786, 9.013, 20.862], [1.886, 9.157, 17.144], [2.234, 7.373, 18.957], [0.812, 2.019, 21.057], [4.946, 7.265, 21.347], [4.677, 3.718, 19.121], [5.888, 7.242, 17.633], [4.577, 8.699, 17.165], [0.888, 4.285, 15.262], [9.26, 6.0, 14.616], [9.874, 8.986, 17.18], [2.217, 7.52, 11.769], [7.594, 0.274, 15.107], [8.998, 8.866, 14.68], [3.217, 2.534, 15.011], [5.869, 0.088, 16.588], [10.342, 0.528, 15.423], [5.85, 5.736, 14.153], [7.389, 7.135, 19.001]]}, "structure_after_r2SCAN": {"cell_angstrom": [10.5, 10.5, 28.0], "elements": "Si Si O O Si O O Si O Si Si Si O O O O Si Si O O O O Si O O O O O Si O Si O O O O O Si O Si O Si O O O O O O O O O Si O Si Si Si Si O Si O O O O O Si Si O O O O O O Si O Hf O Hf O O O O O O O O O Hf O Hf Hf O O O O O O Hf Hf O Hf Hf O O O O O O Hf Hf O Hf Hf Hf O O Hf O Hf O O Hf O Hf O O Hf Hf O Hf O O O O O O Hf O O O O Hf O Hf O O O O O O Nd Nd Nd O Nd O", "tags": "0110000100011010001011010101101001010110101110000001011100011110110101012221211111212112122112121111211222211121222122222222121122211122112211111111111111", "positions_angstrom": [[4.136, 7.156, 6.319], [7.117, 8.641, 12.32], [5.842, 1.658, 12.422], [8.192, 3.64, 8.637], [0.783, 10.255, 5.971], [3.46, 0.611, 9.003], [5.888, 6.121, 8.537], [3.636, 6.685, 11.543], [10.328, 5.417, 7.916], [1.398, 2.364, 6.464], [1.23, 7.497, 5.89], [8.719, 4.717, 15.373], [7.381, 7.561, 11.074], [1.045, 3.868, 6.04], [2.825, 2.792, 10.293], [9.166, 0.664, 8.836], [3.33, 0.616, 7.395], [4.938, 7.411, 8.934], [4.19, 6.602, 13.013], [4.761, 0.127, 6.856], [4.485, 0.329, 14.131], [7.486, 8.289, 16.626], [5.347, 4.935, 7.515], [3.515, 0.607, 11.661], [4.253, 4.158, 8.424], [7.022, 7.708, 13.684], [7.31, 9.97, 7.072], [1.026, 6.192, 9.982], [8.786, 6.884, 10.68], [4.71, 5.647, 6.2], [8.75, 3.699, 10.132], [0.608, 2.029, 7.845], [0.932, 1.259, 5.335], [1.14, 0.795, 10.178], [3.703, 7.352, 7.878], [3.509, 5.193, 10.866], [5.804, 9.42, 7.14], [5.378, 3.293, 10.476], [0.63, 5.398, 14.262], [8.168, 1.87, 6.69], [10.493, 1.557, 9.273], [9.794, 10.191, 6.567], [7.856, 2.758, 11.094], [5.74, 9.516, 12.103], [9.954, 7.24, 11.82], [0.265, 6.257, 5.446], [1.03, 7.616, 7.519], [5.348, 8.243, 6.072], [2.071, 10.156, 6.989], [5.714, 8.797, 8.644], [7.937, 3.423, 7.064], [10.166, 2.909, 10.12], [8.584, 0.428, 7.314], [2.733, 1.17, 10.321], [3.973, 3.905, 10.002], [0.916, 6.558, 11.564], [6.418, 3.913, 6.887], [10.377, 4.962, 6.353], [2.784, 7.264, 5.462], [4.494, 7.507, 10.459], [8.457, 9.488, 12.514], [8.76, 5.249, 10.632], [8.609, 3.313, 14.639], [0.256, 6.779, 8.684], [4.91, 0.329, 12.55], [7.322, 5.241, 16.087], [2.973, 2.084, 6.766], [9.4, 7.471, 9.277], [0.846, 8.879, 5.12], [1.026, 5.37, 12.685], [8.918, 4.305, 6.109], [6.383, 3.006, 11.696], [3.774, -0.05, 22.448], [10.394, 6.947, 20.984], [6.26, 1.698, 20.684], [8.755, 5.149, 18.497], [6.257, 5.197, 20.691], [4.623, 1.742, 16.735], [2.264, 0.038, 18.555], [2.354, 3.387, 18.591], [4.906, 6.974, 18.931], [1.995, 1.751, 16.613], [1.008, 8.696, 20.692], [1.014, 6.761, 15.064], [1.006, 5.198, 20.697], [1.057, 7.14, 17.09], [6.456, 4.27, 12.642], [2.481, 1.698, 22.076], [3.463, 1.647, 18.408], [9.022, 3.446, 22.452], [8.983, 1.703, 20.488], [10.166, 6.848, 18.7], [10.149, 3.521, 18.856], [3.736, 1.705, 20.492], [7.598, -0.091, 18.284], [10.393, 3.448, 20.981], [0.913, 3.473, 17.131], [4.888, 5.334, 16.954], [8.922, 1.414, 15.146], [8.522, 1.692, 18.406], [6.258, 8.697, 20.689], [1.902, 5.244, 17.084], [7.346, 1.91, 16.585], [3.734, 8.696, 20.495], [3.772, 3.447, 22.45], [8.98, 5.197, 20.496], [2.48, 5.196, 22.081], [0.787, -0.051, 17.029], [5.048, 3.614, 15.065], [3.516, 8.826, 18.37], [2.479, 8.696, 22.079], [8.684, 8.677, 18.301], [9.022, -0.05, 22.442], [9.021, 6.947, 22.454], [7.728, 8.696, 22.077], [7.52, 3.577, 18.427], [10.396, -0.052, 20.975], [6.581, 3.446, 22.502], [3.731, 5.197, 20.494], [7.73, 1.698, 22.072], [3.771, 6.947, 22.449], [5.146, -0.052, 20.978], [6.583, -0.051, 22.502], [1.331, 3.446, 22.508], [3.445, 5.228, 18.424], [7.728, 5.196, 22.079], [9.719, 4.791, 16.689], [5.89, 3.39, 16.905], [1.333, -0.052, 22.502], [1.331, 6.95, 22.512], [6.58, 6.948, 22.504], [9.914, 1.806, 16.933], [4.804, -0.039, 18.814], [10.085, -0.061, 18.76], [5.143, 3.447, 20.977], [8.982, 8.694, 20.494], [2.094, 8.855, 16.785], [2.443, 7.072, 18.605], [1.008, 1.699, 20.689], [5.143, 6.945, 20.978], [4.868, 3.428, 18.752], [6.091, 6.953, 17.312], [4.796, 8.413, 16.827], [1.092, 3.97, 14.939], [9.434, 5.702, 14.305], [10.075, 8.67, 16.824], [2.21, 7.485, 11.734], [7.775, -0.086, 14.896], [9.148, 8.537, 14.43], [3.384, 2.231, 14.735], [6.049, -0.189, 16.308], [10.509, 0.167, 15.068], [5.808, 5.685, 14.059], [7.588, 6.813, 18.668]]}, "notes_on_the_results": {"known_limit": "Where our DFT code holds a lanthanide's 4f shell in the core, it uses pslibrary's PAW files with an added f projector. That projector was set by agreement with VASP, so a repeat in VASP isn't wholly independent. "}, "run_times": ["melt and quench of 2 cells with the learned potential PET-MAD, 64 runs (154 atoms): 2,499 to 5,071 s each on 4 vCPUs (AMD EPYC, Intel Xeon).", "r²SCAN relaxation in our DFT code, 127 runs (154 atoms): 107 to 627 s each on 16 vCPUs (AMD EPYC, Intel Xeon).", "HSE06 single point in our DFT code, 4 runs (154 atoms): 523 to 857 s each on 16 vCPUs (AMD EPYC, Intel Xeon)."]}